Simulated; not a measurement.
{"formula": "Cs3Np3ZrS8", "space_group": "R-3m", "property": "refractive index and optical absorption", "method": {"name": "r²SCAN+rVV10 by independent particles, moved to HSE06's gap, without excitons, local fields, phonons or spin–orbit coupling", "program": "dft"}, "notes": ["The remaining notes are on the crystal's structure and ground state.", "A partly filled 5f shell has several states in r²SCAN, and a calculation can end in one that is up to 0.1 eV per atom above the lowest, with another gap and another ranking of the magnetic orders.", "The ground state's moments on neptunium are the spins alone, without the orbital moments that spin–orbit coupling brings. The real moments on neptunium, and their order, may be quite different, or they may vanish.", "r²SCAN puts the filled 5f levels of neptunium too high and the empty ones too low, so the real gap may be much wider than r²SCAN's.", "With spin–orbit coupling a gap in r²SCAN+rVV10 is usually too narrow, so it needn't be nearer the real one than the gap without.", "r²SCAN+rVV10 can choose the wrong magnetic order, or give one to a crystal that really has none."], "caution": "Some of these results are doubtful; see the notes after them.", "values": {"refractive_index_at_589_nm": null, "onset_of_direct_absorption_at_1_per_μm_eV": null}, "structure": {"cell": {"a": 8.112, "c": 24.395}, "sites": [["Cs", "9d", 0.5, 0, 0.5], ["Np", "9e", 0.5, 0, 0], ["Zr", "3a", 0, 0, 0], ["S", "6c", 0, 0, 0.2716], ["S", "18h", 0.1556, 0.8444, 0.0588]], "relaxed_in": "r²SCAN+rVV10", "starting_structure": "a calculated one from the Alexandria database"}, "ground_state": {"method": "r²SCAN+rVV10", "program": "dft", "energy_above_hull_meV_per_atom": 21, "magnetic_order": "ferromagnetic", "kind_of_order_is_decided_in_this_method": false}, "notes_on_the_results": {"notes": ["The unshifted direct gap is under 0.15 eV. The dipoles grow as one over that gap, and a shift doesn't shrink them, so the absorption near the edge can be far too high. So none of the figures in these notes is given as a value.", "Optical spectrum by independent particles, in the DFT code with r²SCAN+rVV10, without excitons, local fields, phonons or spin–orbit coupling. Every transition is moved up by 0.75 eV, which makes the least direct gap 0.87 eV, as in HSE06. That is also its band gap.", "The transition across r²SCAN+rVV10's least direct gap, at Γ, is weak: its Kane energy 2|p|²/m is 0.14 eV, as a mean over polarisations (0.20 across c and 0.00 along c). That is summed over the 2 transitions within about 0.03 eV of the lowest. The first one at that point whose mean Kane energy is 1 eV or more lies 1.21 eV higher.", "Averaged over polarisations, absorption reaches 1 per μm (10⁴ cm⁻¹) at 0.89 eV, which is 0.02 eV above the band gap of 0.87 eV, and 10 per μm at 1.62 eV. At 589 nm (2.10 eV) it is 21 per μm.", "Some polarisation reaches 1 per μm at 0.88 eV, and at 2.02 eV all of them do, a spread of 1.14 eV. By axis, it is first reached at 0.88 eV across c and 2.02 eV along c. In between, the strongest absorption falls back to 1.5 per μm, at 1.10 eV.", "Up to 8 eV, the mean ε₂, smoothed by 0.1 eV, has peaks of 4.8 at 2.2 eV, 4.5 at 4.1 eV, 4.8 at 5.1 eV and 4.1 at 6.5 eV.", "With the ions held, the mean permittivity is 6.53 in the static limit, for a long-wave index of 2.56 and a birefringence of 0.587. At 589 nm the mean refractive index is 2.55 (2.75 across c and 2.25 along c), with a birefringence of 0.496. That photon's energy lies above the direct gap, so the index there is the real part of a complex one, and can change fast with the wavelength. The mean index doesn't rise from 656 nm to 486, where it is 2.81 and 1.88, so it has no Abbe number.", "Sunlight (AM1.5G) offers 52.1 mA/cm² above the band gap of 0.87 eV, of which a film 500 nm thick on a mirror, with no reflection at its front, absorbs 47.7. With only the radiative loss of a perfect absorber with that gap, the film's efficiency would be 25.7%.", "The shift exceeds the gap that it corrects, so the strength of the absorption near the edge is uncertain. In a magnet one shift for all transitions is crude, and those within an ion's own shell, which colour many such crystals, are missing. With Np, spin–orbit coupling could lower the edge by anything from almost nothing to about 1.2 eV, and no value from this spectrum is corrected for that. If p, d or f levels of Np form a band edge, spin–orbit coupling mixes them, which can brighten a weak or forbidden transition, though not one that parity forbids, and can shrink the spread between polarisations. r²SCAN+rVV10 misplaces the f levels of Np, so the transitions from or to them are unreliable.", "The remaining notes are on the crystal's structure and ground state.", "The magnetic order is undecided, since the lowest states are too close to rank with confidence.", "The gap depends on the order: in r²SCAN+rVV10 and on the same k-points, another state, with opposed spins and no net moment, has a gap that is 0.10 eV wider."], "on_the_method": {"known_error": "Our tests don't cover a spectrum that fails its checks."}}, "run_times": {"this_property": ["HSE06 single point with band energies, 3 runs (15 atoms, 16 k-points, spin-polarised): from 6.2 min (bands at 2 k-points) to 12 min (bands at 3 k-points) on 16 vCPUs (Intel Xeon), summing to 26 min.", "PBEsol+U single point, 3 runs (15 atoms, 9 k-points, spin-polarised): 25 s to 3.9 min each on 4 vCPUs (Intel Xeon), summing to 5.4 min.", "PBEsol+U search for the lowest filling of the orbitals (15 atoms, 9 k-points, spin-polarised, light settings): 3.7 min on 4 vCPUs (Intel Xeon).", "r²SCAN+rVV10 single point with independent-particle optics, 2 runs (15 atoms, 98 k-points, spin-polarised): 87 s (1 k-point for the optics, 61 empty bands) and 15 min (122 empty bands, k·p interpolation between the k-points) on 16 vCPUs (Intel Xeon).", "Together these used 12 vCPU-hours."]}}